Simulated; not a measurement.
{"formula": "BaSr3Ir", "space_group": "P2_1", "property": "relaxed structure and formation energy", "method": {"name": "r²SCAN+rVV10", "program": "our DFT code", "known_error": "On layered crystals in our tests, it missed measured formation enthalpies by 0.08 eV per atom and volumes by 1.9% on average. Its competing phases and elements may have used any of our builds. Put on one zero, their energies agreed within 0.13 meV per atom in nine of ten, but about one magnetic run in fifty ended in another state."}, "notes": ["A learned potential took the relaxation's first steps, and DFT finished it. No distortion of lower symmetry was looked for, except any that an order of spins or orbitals brings, so the crystal may be unstable against one.", "The values with spin–orbit coupling rest on a further run, with no atom moved. All the others leave it out. In our tests on six compounds, our DFT code and VASP differed by 0.01 eV per atom on average in the coupling's effect on the formation energy.", "The hull is built from a list of measured and predicted phases of these elements, in the same method. Most of those were relaxed by a learned potential and then loosely by DFT, which in a few left the potential's cell as it was.", "In our tests the cohesive energies of 22 transition metals missed by 0.4 eV per atom on average, and a compound carries its elements' errors in proportion.", "The states at the Fermi level are averaged over about 0.1 eV.", "A label such as Sr1 counts that element's sites, in the structure's order.", "The formation energy is relative to bcc Ba, fcc Sr (ferromagnetic in r²SCAN+rVV10, unlike the real metal; the moments lower that metal by about 8 meV per Sr atom) and fcc Ir.", "Our list of phases has no other structure of this formula, so none was compared."], "caution": "Some of these results are doubtful; see the notes after them.", "values": {"formation_energy_eV_per_atom": -0.147, "energy_above_hull_meV_per_atom": 16, "cohesive_energy_eV_per_atom": 3.28, "band_gap_eV": 0.0, "states_at_fermi_level_per_eV_per_atom": 0.61, "unenhanced_sommerfeld_coefficient_mJ_per_K2_per_mol_of_atoms": 1.43, "density_g_per_cm3": 4.33, "volume_Å3_per_atom": 45.46, "magnetic_order": "none", "formation_energy_with_spin_orbit_eV_per_atom": -0.12, "band_gap_with_spin_orbit_eV": 0.0, "states_at_fermi_level_with_spin_orbit_per_eV_per_atom": 0.62, "dimensions_of_bonding": 2, "is_polar": true, "nearest_neighbours_Å": {"Ba–Ir": 2.8, "Sr–Ir": 2.91}, "neighbours": {"Ba": "1 Ir at 2.80 Å", "Sr1": "2 Ir at 2.99 Å (136° apart)", "Sr2": "1 Ir at 2.91 Å", "Sr3": "2 Ir at 3.01 and 3.05 Å (137° apart)", "Ir": "1 Ba at 2.80 Å and 5 Sr at 2.91 to 3.05 Å"}, "lowest_mixture_of_other_formulas": [{"formula": "Sr6Ir", "space_group": "Pnma", "share_of_atoms": 0.607, "formation_energy_eV_per_atom": -0.128, "structure_is_from": "Alexandria"}, {"formula": "Ba6Ir", "space_group": "Pnma", "share_of_atoms": 0.233, "formation_energy_eV_per_atom": -0.159, "structure_is_from": "Alexandria"}, {"formula": "SrIr", "space_group": "P6_3/mmc", "share_of_atoms": 0.16, "formation_energy_eV_per_atom": -0.297, "structure_is_by_analogy": true}], "energy_above_that_mixture_meV_per_atom": 16}, "structure": {"cell": {"a": 7.368, "b": 7.115, "c": 8.672, "beta": 89.86}, "sites": [["Ba", "2a", 0.0835, 0, 0.3619], ["Sr", "2a", 0.0694, 0.0185, 0.8865], ["Sr", "2a", 0.4243, 0.5517, 0.3593], ["Sr", "2a", 0.43, 0.5371, 0.8878], ["Ir", "2a", 0.2448, 0.7829, 0.1293]], "relaxed_in": "r²SCAN+rVV10", "before_relaxation": {"source": "a calculated one from the Open Quantum Materials Database", "space_group": "P2_1", "cell": {"a": 7.414, "b": 7.116, "c": 8.711, "beta": 90.16}, "sites": [["Ba", "2a", 0.0837, 0, 0.3653], ["Sr", "2a", 0.0722, 0.0134, 0.8863], ["Sr", "2a", 0.4224, 0.5398, 0.3587], ["Sr", "2a", 0.4273, 0.5244, 0.8857], ["Ir", "2a", 0.2485, 0.7702, 0.1256]]}}, "notes_on_the_results": {"notes": ["The strongest bonds, judged by their lengths, form layers, and the shortest contact between those is Ba–Sr at 4.38 Å.", "The relaxed crystal is itself among the listed phases, one from OQMD.", "No moments survive from a start with parallel spins.", "The Ba–Sr contact of 4.38 Å isn't counted as a bond, but is at most 5% longer than the mean of the bonds in the metals Ba and Sr, so the crystal's bonding may well be three-dimensional after all."]}, "run_times": {"relaxation_and_ground_state": ["The learned potential PET-MAD, first guess at the structure, which DFT may not use (10 atoms): 13 s on 4 vCPUs (Intel Xeon).", "Our DFT code, r²SCAN+rVV10 single point, 2 runs (10 atoms): 27 s (72 k-points, light settings) and 94 s (24 k-points, spin-polarised) on 4 vCPUs (AMD EPYC).", "Our DFT code, r²SCAN+rVV10 single point (10 atoms, 72 k-points, spin-polarised, light settings): 20 s on 16 vCPUs (AMD EPYC).", "Our DFT code, r²SCAN+rVV10 relaxation, 2 runs (10 atoms): 22 s (200 k-points, 2 steps) and 27 s (90 k-points, 6 steps) on 16 vCPUs (AMD EPYC).", "Our DFT code, r²SCAN+rVV10 single point with band energies (10 atoms, 96 k-points, bands at 180 k-points): 24 s on 16 vCPUs (AMD EPYC).", "Our DFT code, r²SCAN+rVV10 single point with density of states (10 atoms, 54 k-points, 432-point k-mesh for the density of states): 18 s on 16 vCPUs (AMD EPYC).", "Our DFT code, r²SCAN+rVV10+SOC single point with density of states (10 atoms, 54 k-points, 432-point k-mesh for the density of states): 63 s on 16 vCPUs (AMD EPYC).", "Together these used 55 vCPU-minutes."]}}